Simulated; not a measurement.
{"series": "ZrO2 with n Y on cation sites, n Sc on cation sites and n anion vacancies, in a cell of 32 formula units, stress-free", "what_changes": "the number n", "about": "These values are gathered from the members' own records, and the series may have further members that aren't given here. A pair of members is compared in the methods that have both. The methods disagree on it if two put it in opposite orders, each by more than any stated margin, and it's otherwise too close to tell if one is within that margin. Signs are counted likewise. A percentage is null where the mean size is within the margin. Agreement between methods doesn't show that they're right.", "quantities": [{"quantity": "the monoclinic (P2₁/c) phase's energy over the polar phase's, in meV per formula unit", "methods_and_checks": ["DFT, from structures that the learned potential PET-MAD proposed. Each semilocal functional has its own relaxations, and any other method is a single point on those of r²SCAN+rVV10. The nearest checks against measurements follow, for r²SCAN+rVV10. The tetragonal phase's energy over the monoclinic's at 0 K, against the heats of that change in hot HfO2 and ZrO2: 28% too high on 2 values (mark 30%); the change is 98% off. This missed our marks. Whether the dopants with which one lab found a high remanent polarisation (Y, La, Sr, Ba, Nd, Sm and Er) favour polar over monoclinic HfO2, at 6.25%, more than those with a low one (Al, Ga, In, Mg, Co and Ni): 42 of 42 pairs go the right way. This met our marks. The order within either group wasn't tested. Which way HfO2's phases move with more Y, Sr, Ba, Mg or Ce, against experiment: 5 of 6 go the right way. This met our marks. The wrong one is Mg's."], "members": [{"member": "n = 0 (Zr32O64)", "r²SCAN+rVV10": -34.2, "r²SCAN": -50.4, "PBEsol": -52.7, "LDA": -39.5, "HSE06": -62.7, "RPA@r²SCAN": -39.3}, {"member": "n = 1 (Zr30YScO63)", "r²SCAN+rVV10": -31.3, "r²SCAN": -46.3, "PBEsol": -48.2, "LDA": -35.5, "HSE06": -58.4}, {"member": "n = 2 (Zr28Y2Sc2O62)", "note": "Its own record lists a doubt. Of two searches for the stress-free polar phase, before any neutral vacancy was added, the less distorted cell was kept, which lay 16% of the way to another phase or variant. The other, at 41%, was 4 meV per formula unit lower in r²SCAN+rVV10.", "r²SCAN": -41.3, "PBEsol": -42.7, "LDA": -28.5, "HSE06": -55.3}]}, {"quantity": "the tetragonal (P4₂/nmc) phase's energy over the polar phase's, in meV per formula unit", "methods_and_checks": ["DFT, from structures that the learned potential PET-MAD proposed. Each semilocal functional has its own relaxations, and any other method is a single point on those of r²SCAN+rVV10. The nearest checks against measurements follow, for r²SCAN+rVV10. The tetragonal phase's energy over the monoclinic's at 0 K, against the heats of that change in hot HfO2 and ZrO2: 28% too high on 2 values (mark 30%); the change is 98% off. This missed our marks. Whether the dopants with which one lab found a high remanent polarisation (Y, La, Sr, Ba, Nd, Sm and Er) favour polar over monoclinic HfO2, at 6.25%, more than those with a low one (Al, Ga, In, Mg, Co and Ni): 42 of 42 pairs go the right way. This met our marks. The order within either group wasn't tested. Which way HfO2's phases move with more Y, Sr, Ba, Mg or Ce, against experiment: 5 of 6 go the right way. This met our marks. The wrong one is Mg's."], "members": [{"member": "n = 0 (Zr32O64)", "r²SCAN+rVV10": 26.8, "r²SCAN": 30.4, "PBEsol": 26.0, "LDA": 10.1, "HSE06": 31.7, "RPA@r²SCAN": 24.3}, {"member": "n = 1 (Zr30YScO63)", "r²SCAN+rVV10": 0.9, "r²SCAN": 7.2, "PBEsol": 2.1, "LDA": -17.4, "HSE06": 8.2}, {"member": "n = 2 (Zr28Y2Sc2O62)", "note": "Its own record lists a doubt. Of two searches for the stress-free polar phase, before any neutral vacancy was added, the less distorted cell was kept, which lay 16% of the way to another phase or variant. The other, at 41%, was 4 meV per formula unit lower in r²SCAN+rVV10.", "r²SCAN": -15.0, "PBEsol": -22.2, "LDA": -42.4, "HSE06": -15.1}]}, {"quantity": "the polar phase's gap, in eV", "methods_and_checks": ["DFT, from structures that the learned potential PET-MAD proposed. Each semilocal functional has its own relaxations, and any other method is a single point on those of r²SCAN+rVV10. The gap counts a defect's level. The nearest checks against measurements follow. The HSE06 gap, against a film of Hf0.5Zr0.5O2: 6% too high on 1 value (mark 10%). This met our marks."], "members": [{"member": "n = 0 (Zr32O64)", "r²SCAN+rVV10": 4.4, "r²SCAN": 4.4, "PBEsol": 3.87, "LDA": 3.9, "HSE06": 5.52, "G₀W₀@r²SCAN": 5.76}, {"member": "n = 1 (Zr30YScO63)", "r²SCAN+rVV10": 3.8, "r²SCAN": 3.87, "PBEsol": 3.42, "LDA": 3.38, "HSE06": 4.94}, {"member": "n = 2 (Zr28Y2Sc2O62)", "note": "Its own record lists a doubt. Of two searches for the stress-free polar phase, before any neutral vacancy was added, the less distorted cell was kept, which lay 16% of the way to another phase or variant. The other, at 41%, was 4 meV per formula unit lower in r²SCAN+rVV10.", "r²SCAN+rVV10": 3.99, "r²SCAN": 4.04, "PBEsol": 3.56, "LDA": 3.56, "HSE06": 5.1}], "agreement": {"margin": 0.03, "all methods": {"on_each_member's_sign": {"agree": 3, "disagree": 0}, "on_each_pair's_order": {"agree": 3, "disagree": 0}}, "r²SCAN against r²SCAN+rVV10": {"on_each_member's_sign": {"agree": 3, "disagree": 0}, "on_each_pair's_order": {"agree": 3, "disagree": 0}, "mean_difference": 0.04, "mean_absolute_difference_as_percent_of_the_mean_size": 1.0, "mean_absolute_difference_in_changes_between_members_as_percent_of_their_mean_size": 11.7}, "PBEsol against r²SCAN+rVV10": {"on_each_member's_sign": {"agree": 3, "disagree": 0}, "on_each_pair's_order": {"agree": 3, "disagree": 0}, "mean_difference": -0.447, "mean_absolute_difference_as_percent_of_the_mean_size": 11.0, "mean_absolute_difference_in_changes_between_members_as_percent_of_their_mean_size": 25.0}, "LDA against r²SCAN+rVV10": {"on_each_member's_sign": {"agree": 3, "disagree": 0}, "on_each_pair's_order": {"agree": 3, "disagree": 0}, "mean_difference": -0.45, "mean_absolute_difference_as_percent_of_the_mean_size": 11.1, "mean_absolute_difference_in_changes_between_members_as_percent_of_their_mean_size": 13.3}, "HSE06 against r²SCAN+rVV10": {"on_each_member's_sign": {"agree": 3, "disagree": 0}, "on_each_pair's_order": {"agree": 3, "disagree": 0}, "mean_difference": 1.12, "mean_absolute_difference_as_percent_of_the_mean_size": 27.6, "mean_absolute_difference_in_changes_between_members_as_percent_of_their_mean_size": 5.0}}}, {"quantity": "the barrier to uniform reversal by the tetragonal structure, in meV per formula unit", "methods_and_checks": ["DFT, from structures that the learned potential PET-MAD proposed. Each semilocal functional has its own relaxations, and any other method is a single point on those of r²SCAN+rVV10. A barrier is its top over the starting state, so it leaves out the larger climb from any lower structure on the way. Barriers have no measured values. The nearest checks against measurements follow, for r²SCAN+rVV10. The steepest slope of a uniform reversal's energy against its polarisation, on the route where it's least, against the coercive fields along c of (111) HfO2 films with Ce, Y or Zr: 7.7 times as large on 5 values (mark 50%). This missed our marks. Films switch by nuclei and moving walls."], "members": [{"member": "n = 0 (Zr32O64)", "r²SCAN+rVV10": 42.2, "r²SCAN": 40.8, "PBEsol": 41.5, "LDA": 39.0, "HSE06": 41.1, "RPA@r²SCAN": 45.6}, {"member": "n = 1 (Zr30YScO63)", "r²SCAN+rVV10": 31.2, "r²SCAN": 31.4, "PBEsol": 31.0, "LDA": 26.8, "HSE06": 31.5}, {"member": "n = 2 (Zr28Y2Sc2O62)", "note": "No value, as the reversed state relaxed to a structure nearer to the tetragonal phase."}], "agreement": {"margin": 2.0, "all methods": {"on_each_member's_sign": {"agree": 2, "disagree": 0}, "on_each_pair's_order": {"agree": 1, "disagree": 0}}, "r²SCAN against r²SCAN+rVV10": {"on_each_member's_sign": {"agree": 2, "disagree": 0}, "on_each_pair's_order": {"agree": 1, "disagree": 0}, "mean_difference": -0.6, "mean_absolute_difference_as_percent_of_the_mean_size": 2.2, "mean_absolute_difference_in_changes_between_members_as_percent_of_their_mean_size": 14.5}, "PBEsol against r²SCAN+rVV10": {"on_each_member's_sign": {"agree": 2, "disagree": 0}, "on_each_pair's_order": {"agree": 1, "disagree": 0}, "mean_difference": -0.45, "mean_absolute_difference_as_percent_of_the_mean_size": 1.2, "mean_absolute_difference_in_changes_between_members_as_percent_of_their_mean_size": 4.5}, "LDA against r²SCAN+rVV10": {"on_each_member's_sign": {"agree": 2, "disagree": 0}, "on_each_pair's_order": {"agree": 1, "disagree": 0}, "mean_difference": -3.8, "mean_absolute_difference_as_percent_of_the_mean_size": 10.4, "mean_absolute_difference_in_changes_between_members_as_percent_of_their_mean_size": 10.9}, "HSE06 against r²SCAN+rVV10": {"on_each_member's_sign": {"agree": 2, "disagree": 0}, "on_each_pair's_order": {"agree": 1, "disagree": 0}, "mean_difference": -0.4, "mean_absolute_difference_as_percent_of_the_mean_size": 1.9, "mean_absolute_difference_in_changes_between_members_as_percent_of_their_mean_size": 12.7}}}, {"quantity": "the barrier to uniform reversal across the cation planes, in meV per formula unit", "methods_and_checks": ["DFT, from structures that the learned potential PET-MAD proposed. Each semilocal functional has its own relaxations, and any other method is a single point on those of r²SCAN+rVV10. A barrier is its top over the starting state, so it leaves out the larger climb from any lower structure on the way. Barriers have no measured values. The nearest checks against measurements follow, for r²SCAN+rVV10. The steepest slope of a uniform reversal's energy against its polarisation, on the route where it's least, against the coercive fields along c of (111) HfO2 films with Ce, Y or Zr: 7.7 times as large on 5 values (mark 50%). This missed our marks. Films switch by nuclei and moving walls."], "members": [{"member": "n = 0 (Zr32O64)", "r²SCAN+rVV10": 129.1, "r²SCAN": 142.4, "PBEsol": 134.8, "LDA": 130.7, "HSE06": 163.8, "RPA@r²SCAN": 144.0}, {"member": "n = 1 (Zr30YScO63)", "r²SCAN+rVV10": 133.0, "r²SCAN": 143.9, "PBEsol": 135.7, "LDA": 133.7, "HSE06": 163.5}, {"member": "n = 2 (Zr28Y2Sc2O62)", "note": "Its own record lists a doubt. Of two searches for the stress-free polar phase, before any neutral vacancy was added, the less distorted cell was kept, which lay 16% of the way to another phase or variant. The other, at 41%, was 4 meV per formula unit lower in r²SCAN+rVV10.", "r²SCAN+rVV10": 141.9, "r²SCAN": 151.8, "PBEsol": 141.8, "LDA": 141.3, "HSE06": 170.0}], "agreement": {"margin": 2.0, "all methods": {"on_each_member's_sign": {"agree": 3, "disagree": 0}, "on_each_pair's_order": {"agree": 2, "disagree": 0, "too_close_to_tell": 1}}, "r²SCAN against r²SCAN+rVV10": {"on_each_member's_sign": {"agree": 3, "disagree": 0}, "on_each_pair's_order": {"agree": 2, "disagree": 0, "too_close_to_tell": 1}, "mean_difference": 11.4, "mean_absolute_difference_as_percent_of_the_mean_size": 8.4, "mean_absolute_difference_in_changes_between_members_as_percent_of_their_mean_size": 26.6}, "PBEsol against r²SCAN+rVV10": {"on_each_member's_sign": {"agree": 3, "disagree": 0}, "on_each_pair's_order": {"agree": 2, "disagree": 0, "too_close_to_tell": 1}, "mean_difference": 2.77, "mean_absolute_difference_as_percent_of_the_mean_size": 2.1, "mean_absolute_difference_in_changes_between_members_as_percent_of_their_mean_size": 45.3}, "LDA against r²SCAN+rVV10": {"on_each_member's_sign": {"agree": 3, "disagree": 0}, "on_each_pair's_order": {"agree": 3, "disagree": 0}, "mean_difference": 0.567, "mean_absolute_difference_as_percent_of_the_mean_size": 0.7, "mean_absolute_difference_in_changes_between_members_as_percent_of_their_mean_size": 17.2}, "HSE06 against r²SCAN+rVV10": {"on_each_member's_sign": {"agree": 3, "disagree": 0}, "on_each_pair's_order": {"agree": 2, "disagree": 0, "too_close_to_tell": 1}, "mean_difference": 31.1, "mean_absolute_difference_as_percent_of_the_mean_size": 23.1, "mean_absolute_difference_in_changes_between_members_as_percent_of_their_mean_size": 51.6}}}, {"quantity": "the barrier on the lowest free path found, in meV per formula unit", "methods_and_checks": ["DFT, from structures that the learned potential PET-MAD proposed. Each semilocal functional has its own relaxations, and any other method is a single point on those of r²SCAN+rVV10. A barrier is its top over the starting state, so it leaves out the larger climb from any lower structure on the way. On a free path the rows of atoms needn't reverse in step, so its barrier depends on the cell's size. The main method is r²SCAN+rVV10. The other methods have only the saddle that is highest in the main one. Barriers have no measured values. The nearest checks against measurements follow, for r²SCAN+rVV10. The steepest slope of a uniform reversal's energy against its polarisation, on the route where it's least, against the coercive fields along c of (111) HfO2 films with Ce, Y or Zr: 7.7 times as large on 5 values (mark 50%). This missed our marks. Films switch by nuclei and moving walls."], "members": [{"member": "n = 0 (Zr32O64)", "note": "Its rows are in step at its top.", "r²SCAN+rVV10": 42.2, "r²SCAN": 40.8, "PBEsol": 41.6, "LDA": 38.3, "HSE06": 40.9}, {"member": "n = 1 (Zr30YScO63)", "r²SCAN+rVV10": 27.6, "r²SCAN": 28.2, "PBEsol": 27.3, "LDA": 22.9, "HSE06": 27.9}, {"member": "n = 2 (Zr28Y2Sc2O62)", "note": "Not every route had a reversed state to search towards. Its own record lists a doubt. Of two searches for the stress-free polar phase, before any neutral vacancy was added, the less distorted cell was kept, which lay 16% of the way to another phase or variant. The other, at 41%, was 4 meV per formula unit lower in r²SCAN+rVV10.", "r²SCAN+rVV10": 18.4, "r²SCAN": 18.7, "PBEsol": 19.3, "LDA": 18.3, "HSE06": 18.4}], "agreement": {"margin": 2.0, "all methods": {"on_each_member's_sign": {"agree": 3, "disagree": 0}, "on_each_pair's_order": {"agree": 3, "disagree": 0}}, "r²SCAN against r²SCAN+rVV10": {"on_each_member's_sign": {"agree": 3, "disagree": 0}, "on_each_pair's_order": {"agree": 3, "disagree": 0}, "mean_difference": -0.167, "mean_absolute_difference_as_percent_of_the_mean_size": 2.6, "mean_absolute_difference_in_changes_between_members_as_percent_of_their_mean_size": 8.4}, "PBEsol against r²SCAN+rVV10": {"on_each_member's_sign": {"agree": 3, "disagree": 0}, "on_each_pair's_order": {"agree": 3, "disagree": 0}, "mean_difference": 0.0, "mean_absolute_difference_as_percent_of_the_mean_size": 2.0, "mean_absolute_difference_in_changes_between_members_as_percent_of_their_mean_size": 6.3}, "LDA against r²SCAN+rVV10": {"on_each_member's_sign": {"agree": 3, "disagree": 0}, "on_each_pair's_order": {"agree": 3, "disagree": 0}, "mean_difference": -2.9, "mean_absolute_difference_as_percent_of_the_mean_size": 9.9, "mean_absolute_difference_in_changes_between_members_as_percent_of_their_mean_size": 19.3}, "HSE06 against r²SCAN+rVV10": {"on_each_member's_sign": {"agree": 3, "disagree": 0}, "on_each_pair's_order": {"agree": 3, "disagree": 0}, "mean_difference": -0.333, "mean_absolute_difference_as_percent_of_the_mean_size": 1.8, "mean_absolute_difference_in_changes_between_members_as_percent_of_their_mean_size": 6.7}}}, {"quantity": "the polarisation that reverses by the tetragonal structure, in μC/cm²", "methods_and_checks": ["DFT, from structures that the learned potential PET-MAD proposed. Each semilocal functional has its own relaxations, and any other method is a single point on those of r²SCAN+rVV10. The nearest checks against measurements follow, for r²SCAN+rVV10. The polarisation by the tetragonal route, against spontaneous ones inferred from Y-doped HfO2 films: 12% off on 3 values (mark 20%). This met our marks. That polarisation, against √3 times the remanent one of (111) HfO2 films with Ce, Y or Zr: 2.1 times as large on 5 values (mark 20%); the changes are 46% off; 2 of 2 go the right way. This missed our marks. A remanent value counts only the part of a film that is polar and switches."], "members": [{"member": "n = 0 (Zr32O64)", "r²SCAN+rVV10": 53.7, "r²SCAN": 51.7, "PBEsol": 54.5, "LDA": 56.4}, {"member": "n = 1 (Zr30YScO63)", "r²SCAN+rVV10": 49.2, "r²SCAN": 47.4, "PBEsol": 49.9, "LDA": 51.5}, {"member": "n = 2 (Zr28Y2Sc2O62)", "note": "No value, as the reversed state relaxed to a structure nearer to the tetragonal phase."}], "agreement": {"margin": 0.3, "all methods": {"on_each_member's_sign": {"agree": 2, "disagree": 0}, "on_each_pair's_order": {"agree": 1, "disagree": 0}}, "r²SCAN against r²SCAN+rVV10": {"on_each_member's_sign": {"agree": 2, "disagree": 0}, "on_each_pair's_order": {"agree": 1, "disagree": 0}, "mean_difference": -1.9, "mean_absolute_difference_as_percent_of_the_mean_size": 3.7, "mean_absolute_difference_in_changes_between_members_as_percent_of_their_mean_size": 4.4}, "PBEsol against r²SCAN+rVV10": {"on_each_member's_sign": {"agree": 2, "disagree": 0}, "on_each_pair's_order": {"agree": 1, "disagree": 0}, "mean_difference": 0.75, "mean_absolute_difference_as_percent_of_the_mean_size": 1.5, "mean_absolute_difference_in_changes_between_members_as_percent_of_their_mean_size": 2.2}, "LDA against r²SCAN+rVV10": {"on_each_member's_sign": {"agree": 2, "disagree": 0}, "on_each_pair's_order": {"agree": 1, "disagree": 0}, "mean_difference": 2.5, "mean_absolute_difference_as_percent_of_the_mean_size": 4.9, "mean_absolute_difference_in_changes_between_members_as_percent_of_their_mean_size": 8.9}}}, {"quantity": "the polarisation that reverses across the cation planes, in μC/cm²", "methods_and_checks": ["DFT, from structures that the learned potential PET-MAD proposed. Each semilocal functional has its own relaxations, and any other method is a single point on those of r²SCAN+rVV10. The nearest checks against measurements follow, for r²SCAN+rVV10. The polarisation by the tetragonal route, against spontaneous ones inferred from Y-doped HfO2 films: 12% off on 3 values (mark 20%). This met our marks. That polarisation, against √3 times the remanent one of (111) HfO2 films with Ce, Y or Zr: 2.1 times as large on 5 values (mark 20%); the changes are 46% off; 2 of 2 go the right way. This missed our marks. A remanent value counts only the part of a film that is polar and switches."], "members": [{"member": "n = 0 (Zr32O64)", "r²SCAN+rVV10": 66.5, "r²SCAN": 67.8, "PBEsol": 66.2, "LDA": 66.1}, {"member": "n = 1 (Zr30YScO63)", "r²SCAN+rVV10": 66.3, "r²SCAN": 67.5, "PBEsol": 66.1, "LDA": 66.3}, {"member": "n = 2 (Zr28Y2Sc2O62)", "note": "Its own record lists a doubt. Of two searches for the stress-free polar phase, before any neutral vacancy was added, the less distorted cell was kept, which lay 16% of the way to another phase or variant. The other, at 41%, was 4 meV per formula unit lower in r²SCAN+rVV10.", "r²SCAN+rVV10": 70.4, "r²SCAN": 71.0, "PBEsol": 70.1, "LDA": 72.2}], "agreement": {"margin": 0.3, "all methods": {"on_each_member's_sign": {"agree": 3, "disagree": 0}, "on_each_pair's_order": {"agree": 2, "disagree": 0, "too_close_to_tell": 1}}, "r²SCAN against r²SCAN+rVV10": {"on_each_member's_sign": {"agree": 3, "disagree": 0}, "on_each_pair's_order": {"agree": 2, "disagree": 0, "too_close_to_tell": 1}, "mean_difference": 1.03, "mean_absolute_difference_as_percent_of_the_mean_size": 1.5, "mean_absolute_difference_in_changes_between_members_as_percent_of_their_mean_size": 17.1}, "PBEsol against r²SCAN+rVV10": {"on_each_member's_sign": {"agree": 3, "disagree": 0}, "on_each_pair's_order": {"agree": 2, "disagree": 0, "too_close_to_tell": 1}, "mean_difference": -0.267, "mean_absolute_difference_as_percent_of_the_mean_size": 0.4, "mean_absolute_difference_in_changes_between_members_as_percent_of_their_mean_size": 2.4}, "LDA against r²SCAN+rVV10": {"on_each_member's_sign": {"agree": 3, "disagree": 0}, "on_each_pair's_order": {"agree": 2, "disagree": 0, "too_close_to_tell": 1}, "mean_difference": 0.467, "mean_absolute_difference_as_percent_of_the_mean_size": 1.1, "mean_absolute_difference_in_changes_between_members_as_percent_of_their_mean_size": 53.7}}}]}